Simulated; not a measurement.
{"formula": "C24H23NO5S", "space_group": "P1", "property": "electric field gradients and quadrupole couplings", "method": {"name": "r²SCAN+rVV10", "program": "dft", "known_error": "In our tests on 74 crystals, 83 quadrupole couplings of various elements lay typically 10% from the measured ones, and within 25% four times in five, though small ones can be far off."}, "notes": ["The gradients are for atoms at rest. Vzz is the tensor's principal value of largest size. A coupling is the size of eQVzz/h, for the isotope's tabulated quadrupole moment Q (Stone, IAEA, INDC(NDS)-0833, 2021). A site's number counts its element's sites in the structure's order.", "Our tests had no ²H, and no ¹⁴N in a molecule. Where water or a CH₃, NH₃ or NH₄ group turns, a measured coupling is an average, and can be far smaller.", "The remaining notes are on the crystal's structure and ground state.", "In a crystal of molecules, the gap in r²SCAN+rVV10 was typically 35 to 45% narrower than by G₀W₀ in our tests."], "caution": "Some of these results are doubtful; see the notes after them.", "values": {"sites": {"C1": {"Vzz_1e21_V_per_m2": 1.86, "asymmetry": 0.33}, "C2": {"Vzz_1e21_V_per_m2": -3.53, "asymmetry": 0.03}, "C3": {"Vzz_1e21_V_per_m2": 1.93, "asymmetry": 0.32}, "C4": {"Vzz_1e21_V_per_m2": 2.86, "asymmetry": 0.17}, "C5": {"Vzz_1e21_V_per_m2": 5.07, "asymmetry": 0.11}, "C6": {"Vzz_1e21_V_per_m2": 2.49, "asymmetry": 0.6}, "C7": {"Vzz_1e21_V_per_m2": 2.67, "asymmetry": 0.19}, "C8": {"Vzz_1e21_V_per_m2": 1.91, "asymmetry": 0.66}, "C9": {"Vzz_1e21_V_per_m2": -3.57, "asymmetry": 0.98}, "C10": {"Vzz_1e21_V_per_m2": 1.24, "asymmetry": 0.6}, "C11": {"Vzz_1e21_V_per_m2": 2.21, "asymmetry": 0.24}, "C12": {"Vzz_1e21_V_per_m2": 3.0, "asymmetry": 0.18}, "C13": {"Vzz_1e21_V_per_m2": -2.74, "asymmetry": 0.3}, "C14": {"Vzz_1e21_V_per_m2": 1.05, "asymmetry": 0.29}, "C15": {"Vzz_1e21_V_per_m2": -2.15, "asymmetry": 0.66}, "C16": {"Vzz_1e21_V_per_m2": 2.77, "asymmetry": 0.12}, "C17": {"Vzz_1e21_V_per_m2": 3.11, "asymmetry": 0.15}, "C18": {"Vzz_1e21_V_per_m2": 3.06, "asymmetry": 0.43}, "C19": {"Vzz_1e21_V_per_m2": -1.01, "asymmetry": 0.31}, "C20": {"Vzz_1e21_V_per_m2": 2.1, "asymmetry": 0.56}, "C21": {"Vzz_1e21_V_per_m2": 2.89, "asymmetry": 0.07}, "C22": {"Vzz_1e21_V_per_m2": 3.28, "asymmetry": 0.13}, "C23": {"Vzz_1e21_V_per_m2": 4.42, "asymmetry": 0.21}, "C24": {"Vzz_1e21_V_per_m2": 3.8, "asymmetry": 0.46}, "H1": {"Vzz_1e21_V_per_m2": 2.88, "asymmetry": 0.07, "isotope": "2H", "quadrupole_coupling_size_MHz": 0.199, "highest_NQR_line_MHz": 0.153}, "H2": {"Vzz_1e21_V_per_m2": 2.9, "asymmetry": 0.08, "isotope": "2H", "quadrupole_coupling_size_MHz": 0.2, "highest_NQR_line_MHz": 0.154}, "H3": {"Vzz_1e21_V_per_m2": 2.76, "asymmetry": 0.1, "isotope": "2H", "quadrupole_coupling_size_MHz": 0.191, "highest_NQR_line_MHz": 0.148}, "H4": {"Vzz_1e21_V_per_m2": 2.65, "asymmetry": 0.04, "isotope": "2H", "quadrupole_coupling_size_MHz": 0.183, "highest_NQR_line_MHz": 0.139}, "H5": {"Vzz_1e21_V_per_m2": 2.71, "asymmetry": 0.05, "isotope": "2H", "quadrupole_coupling_size_MHz": 0.187, "highest_NQR_line_MHz": 0.143}, "H6": {"Vzz_1e21_V_per_m2": 2.89, "asymmetry": 0.08, "isotope": "2H", "quadrupole_coupling_size_MHz": 0.2, "highest_NQR_line_MHz": 0.154}, "H7": {"Vzz_1e21_V_per_m2": 2.7, "asymmetry": 0.09, "isotope": "2H", "quadrupole_coupling_size_MHz": 0.187, "highest_NQR_line_MHz": 0.144}, "H8": {"Vzz_1e21_V_per_m2": 2.85, "asymmetry": 0.06, "isotope": "2H", "quadrupole_coupling_size_MHz": 0.197, "highest_NQR_line_MHz": 0.151}, "H9": {"Vzz_1e21_V_per_m2": 2.73, "asymmetry": 0.02, "isotope": "2H", "quadrupole_coupling_size_MHz": 0.188, "highest_NQR_line_MHz": 0.143}, "H10": {"Vzz_1e21_V_per_m2": 2.89, "asymmetry": 0.04, "isotope": "2H", "quadrupole_coupling_size_MHz": 0.2, "highest_NQR_line_MHz": 0.152}, "H11": {"Vzz_1e21_V_per_m2": 2.83, "asymmetry": 0.03, "isotope": "2H", "quadrupole_coupling_size_MHz": 0.196, "highest_NQR_line_MHz": 0.148}, "H12": {"Vzz_1e21_V_per_m2": 2.8, "asymmetry": 0.07, "isotope": "2H", "quadrupole_coupling_size_MHz": 0.194, "highest_NQR_line_MHz": 0.149}, "H13": {"Vzz_1e21_V_per_m2": 2.85, "asymmetry": 0.03, "isotope": "2H", "quadrupole_coupling_size_MHz": 0.197, "highest_NQR_line_MHz": 0.149}, "H14": {"Vzz_1e21_V_per_m2": 2.83, "asymmetry": 0.03, "isotope": "2H", "quadrupole_coupling_size_MHz": 0.195, "highest_NQR_line_MHz": 0.148}, "H15": {"Vzz_1e21_V_per_m2": 2.64, "asymmetry": 0.03, "isotope": "2H", "quadrupole_coupling_size_MHz": 0.182, "highest_NQR_line_MHz": 0.138}, "H16": {"Vzz_1e21_V_per_m2": 2.85, "asymmetry": 0.07, "isotope": "2H", "quadrupole_coupling_size_MHz": 0.197, "highest_NQR_line_MHz": 0.151}, "H17": {"Vzz_1e21_V_per_m2": 2.88, "asymmetry": 0.05, "isotope": "2H", "quadrupole_coupling_size_MHz": 0.199, "highest_NQR_line_MHz": 0.152}, "H18": {"Vzz_1e21_V_per_m2": 2.89, "asymmetry": 0.07, "isotope": "2H", "quadrupole_coupling_size_MHz": 0.2, "highest_NQR_line_MHz": 0.153}, "H19": {"Vzz_1e21_V_per_m2": 2.9, "asymmetry": 0.06, "isotope": "2H", "quadrupole_coupling_size_MHz": 0.2, "highest_NQR_line_MHz": 0.153}, "H20": {"Vzz_1e21_V_per_m2": 2.97, "asymmetry": 0.21, "isotope": "2H", "quadrupole_coupling_size_MHz": 0.206, "highest_NQR_line_MHz": 0.165}, "H21": {"Vzz_1e21_V_per_m2": 3.33, "asymmetry": 0.15, "isotope": "2H", "quadrupole_coupling_size_MHz": 0.23, "highest_NQR_line_MHz": 0.181}, "H22": {"Vzz_1e21_V_per_m2": 2.9, "asymmetry": 0.08, "isotope": "2H", "quadrupole_coupling_size_MHz": 0.201, "highest_NQR_line_MHz": 0.154}, "H23": {"Vzz_1e21_V_per_m2": 2.72, "asymmetry": 0.08, "isotope": "2H", "quadrupole_coupling_size_MHz": 0.188, "highest_NQR_line_MHz": 0.144}, "O1": {"Vzz_1e21_V_per_m2": 15.5, "asymmetry": 0.31, "isotope": "17O", "quadrupole_coupling_size_MHz": 9.57, "highest_NQR_line_MHz": 2.82}, "O2": {"Vzz_1e21_V_per_m2": -14.6, "asymmetry": 0.0, "isotope": "17O", "quadrupole_coupling_size_MHz": 9.04, "highest_NQR_line_MHz": 2.71}, "O3": {"Vzz_1e21_V_per_m2": -16.7, "asymmetry": 0.02, "isotope": "17O", "quadrupole_coupling_size_MHz": 10.3, "highest_NQR_line_MHz": 3.09}, "O4": {"Vzz_1e21_V_per_m2": -13.9, "asymmetry": 0.5, "isotope": "17O", "quadrupole_coupling_size_MHz": 8.63, "highest_NQR_line_MHz": 2.48}, "O5": {"Vzz_1e21_V_per_m2": 14.7, "asymmetry": 0.7, "isotope": "17O", "quadrupole_coupling_size_MHz": 9.12, "highest_NQR_line_MHz": 2.54}, "N": {"Vzz_1e21_V_per_m2": -7.16, "asymmetry": 0.42, "Vzz_axis": "at 84° to the line to its nearest atom, an H", "isotope": "14N", "quadrupole_coupling_size_MHz": 3.54, "highest_NQR_line_MHz": 3.03}, "S": {"Vzz_1e21_V_per_m2": 15.7, "asymmetry": 0.44, "isotope": "33S", "quadrupole_coupling_size_MHz": 26.3, "highest_NQR_line_MHz": 13.6}}}, "structure": {"cell": {"a": 7.767, "b": 8.175, "c": 8.529, "alpha": 77.18, "beta": 74.53, "gamma": 87.46}, "sites": [["C", "1a", 0, 0, 0], ["C", "1a", 0.0007, 0.8272, 0.0626], ["C", "1a", 0.0521, 0.7664, 0.2093], ["C", "1a", 0.054, 0.109, 0.0819], ["C", "1a", 0.0724, 0.5239, 0.6609], ["C", "1a", 0.0802, 0.1378, 0.4986], ["C", "1a", 0.1098, 0.8771, 0.2873], ["C", "1a", 0.1128, 0.0503, 0.2248], ["C", "1a", 0.1427, 0.2712, 0.5705], ["C", "1a", 0.1712, 0.1721, 0.31], ["C", "1a", 0.3394, 0.504, 0.9691], ["C", "1a", 0.4111, 0.5502, 0.0882], ["C", "1a", 0.4322, 0.3763, 0.9049], ["C", "1a", 0.4714, 0.9399, 0.7815], ["C", "1a", 0.5579, 0.4581, 0.1142], ["C", "1a", 0.5914, 0.8839, 0.3497], ["C", "1a", 0.6003, 0.7598, 0.2601], ["C", "1a", 0.6065, 0.844, 0.5131], ["C", "1a", 0.6035, 0.9798, 0.6092], ["C", "1a", 0.6284, 0.5928, 0.3314], ["C", "1a", 0.6329, 0.6768, 0.5845], ["C", "1a", 0.6456, 0.5535, 0.4946], ["C", "1a", 0.6532, 0.4552, 0.2401], ["C", "1a", 0.793, 0.9937, 0.6245], ["H", "1a", 0.044, 0.6324, 0.2615], ["H", "1a", 0.0486, 0.2433, 0.035], ["H", "1a", 0.0548, 0.478, 0.7944], ["H", "1a", 0.1231, 0.018, 0.5614], ["H", "1a", 0.1387, 0.2991, 0.2534], ["H", "1a", 0.1511, 0.8274, 0.4004], ["H", "1a", 0.211, 0.5635, 0.6007], ["H", "1a", 0.2237, 0.5625, 0.9336], ["H", "1a", 0.3157, 0.17, 0.2943], ["H", "1a", 0.3546, 0.6451, 0.1562], ["H", "1a", 0.3367, 0.9238, 0.7707], ["H", "1a", 0.4063, 0.3199, 0.8099], ["H", "1a", 0.4681, 0.0412, 0.8468], ["H", "1a", 0.5081, 0.8253, 0.8576], ["H", "1a", 0.5683, 0.0981, 0.5369], ["H", "1a", 0.5789, 1.0141, 0.2901], ["H", "1a", 0.5954, 0.795, 0.1312], ["H", "1a", 0.6467, 0.6442, 0.7106], ["H", "1a", 0.6691, 0.4248, 0.5501], ["H", "1a", 0.8339, 0.2086, 0.4435], ["H", "1a", 0.9113, 0.7755, 0.8902], ["H", "1a", 0.9545, 0.0476, 0.889], ["H", "1a", 0.9806, 0.6253, 0.6392], ["O", "1a", 0.0235, 0.3921, 0.5925], ["O", "1a", 0.2881, 0.2695, 0.5979], ["O", "1a", 0.7488, 0.3347, 0.2741], ["O", "1a", 0.8549, 0.883, 0.7181], ["O", "1a", 0.9503, 0.7147, 0.9872], ["N", "1a", 0.8888, 0.128, 0.5263], ["S", "1a", 0.606, 0.3117, -0.0101]], "relaxed_in": "r²SCAN+rVV10", "starting_structure": "a measured one from the Crystallography Open Database"}, "ground_state": {"method": "r²SCAN+rVV10", "program": "dft", "energy_above_hull_meV_per_atom": 184, "magnetic_order": "none"}, "notes_on_the_results": {"notes": ["By Löwdin's projections, N's p orbital along the axis of Vzz holds 1.59 electrons, and the two across it 1.24 each on average. These counts move charge from anions to cations, so they compare only between sites with like neighbours, and to about 0.03 electron. In our tests such counts followed large changes of a gradient, but not always those of about 10%.", "Where the asymmetry is near 1, Vzz's sign and axis say little.", "The remaining notes are on the crystal's structure and ground state.", "Its volume ends 8% smaller than in the measured structure from which it began. The calculation leaves out thermal and zero-point expansion."]}, "run_times": {"this_property": ["r²SCAN+rVV10 single point with electric field gradients (54 atoms, 96 k-points): 31 s on 16 vCPUs (AMD EPYC).", "r²SCAN+rVV10 single point (54 atoms, 96 k-points): 63 s on 16 vCPUs (AMD EPYC).", "Together these used 25 vCPU-minutes."]}}